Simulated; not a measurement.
{"series": "Knocking Al, kicked with one shared ligand, off a rearranged form of amorphous Al₂O₃ with OH, along the normal, after a modification (OH replaced by F)", "what_changes": "the coverage, and with it the site", "about": "These values are gathered from the members' own records, and the series may have further members that aren't given here. A pair of members is compared in the methods that have both. The methods disagree on it if two put it in opposite orders, each by more than any stated margin, and it's otherwise too close to tell if one is within that margin. Signs are counted likewise. A percentage is null where the mean size is within the margin. Agreement between methods doesn't show that they're right.", "quantities": [{"quantity": "the least kick that takes it off, in eV", "methods_and_checks": ["Molecular dynamics in r²SCAN in VASP, on few k-points, with each threshold found to within 3%. Where surfaces are compared, each has one site, chosen for its few bonds to the host, and beside a foreign atom if any is. It needn't be the easiest site. A group's atoms all get the same velocity, and the threshold for a recoil of just one of them could be quite different. A sample was searched again in other functionals. Three thresholds in r²SCAN were checked against electron-beam damage. A threshold's largest part is the energy to free an atom, which was checked by 24 elements' cohesive energies, without zero-point or spin–orbit terms. In r²SCAN those are a mean of 0.36 eV (6%) off, and the differences between elements 0.51 eV (25%), of which 94% have the right sign. The three thresholds meet the marks that were set beforehand, and those differences miss theirs, of 20%. Neither check has a surface of this sort, so it's unchecked."], "members": [{"member": "4 in the cell, or 3.6 per nm²: AlF from atom 68, with 5 bonds to Al and O", "note": "Its own record lists doubts.", "r²SCAN": 28.1}, {"member": "6 in the cell, or 5.4 per nm²: AlF from atom 81, with 4 bonds to Al and O", "note": "AlFO leaves.", "r²SCAN": 20.9}]}, {"quantity": "the frozen removal energy, in eV", "methods_and_checks": ["In VASP, on few k-points. The energy to take the kicked atoms far away with every atom frozen, theirs and the slab's, as single points on the r²SCAN structure. The slab and the free atoms are each neutral, and each the lowest that a few starting spins led to. The other methods start from r²SCAN's electronic states, and only rVV10 has long-range dispersion. Nothing relaxes, so it's more than a desorption energy. It can't be measured."], "members": [{"member": "4 in the cell, or 3.6 per nm²: AlF from atom 68, with 5 bonds to Al and O", "note": "Its own record lists doubts.", "r²SCAN": 13.76, "r²SCAN+rVV10": 14.0, "PBEsol": 13.04, "RPBE": 11.3, "HSE06": 13.73}, {"member": "6 in the cell, or 5.4 per nm²: AlF from atom 81, with 4 bonds to Al and O", "r²SCAN": 11.47, "r²SCAN+rVV10": 11.72, "PBEsol": 11.16, "RPBE": 9.51, "HSE06": 11.25}], "agreement": {"margin": 0.1, "all methods": {"on_each_member's_sign": {"agree": 2, "disagree": 0}, "on_each_pair's_order": {"agree": 1, "disagree": 0}}, "r²SCAN+rVV10 against r²SCAN": {"on_each_member's_sign": {"agree": 2, "disagree": 0}, "on_each_pair's_order": {"agree": 1, "disagree": 0}, "mean_difference": 0.245, "mean_absolute_difference_as_percent_of_the_mean_size": 1.9, "mean_absolute_difference_in_changes_between_members_as_percent_of_their_mean_size": 0.4}, "PBEsol against r²SCAN": {"on_each_member's_sign": {"agree": 2, "disagree": 0}, "on_each_pair's_order": {"agree": 1, "disagree": 0}, "mean_difference": -0.515, "mean_absolute_difference_as_percent_of_the_mean_size": 4.1, "mean_absolute_difference_in_changes_between_members_as_percent_of_their_mean_size": 17.9}, "RPBE against r²SCAN": {"on_each_member's_sign": {"agree": 2, "disagree": 0}, "on_each_pair's_order": {"agree": 1, "disagree": 0}, "mean_difference": -2.21, "mean_absolute_difference_as_percent_of_the_mean_size": 17.5, "mean_absolute_difference_in_changes_between_members_as_percent_of_their_mean_size": 21.8}, "HSE06 against r²SCAN": {"on_each_member's_sign": {"agree": 2, "disagree": 0}, "on_each_pair's_order": {"agree": 1, "disagree": 0}, "mean_difference": -0.125, "mean_absolute_difference_as_percent_of_the_mean_size": 1.0, "mean_absolute_difference_in_changes_between_members_as_percent_of_their_mean_size": 8.3}}}]}